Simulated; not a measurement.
{"step": "Ni(CH3N(CH3)CH2CHN(CH3)CH3)* → Ni* + CH3N(CH3)CH2CHN(CH3)CH3*", "face": "NiSi(010)", "about": "Part of a network of reactions for the thermal atomic layer deposition of NiSi on itself. The slab was cut from the crystal at rev-vdW-DF2's lattice (a = 5.156, b = 3.364, c = 5.600 Å), and is 6.7 Å thick, with its lowest 40% of atoms held and Ni and Si outermost. In rev-vdW-DF2 its surface energy is 16% above that of the lowest face that was tried, (111), at chemical potentials midway between those of the film's equilibria with its two neighbouring solids. In rev-vdW-DF2's tests of this slab with Cl, CO and an adatom, a finer k-mesh than the energies' moved an energy of adsorption by up to 0.01 eV (0.9%), a wider cell (where the site was the same) by 0.05 eV (3.9%), and more held layers by 0.03 eV (2.3%), where the percentages are of those energies' mean size. Large adsorbates in the wide cell also shift the top atoms sideways, by up to 0.5 Å, which those tests don't cover. ", "method": "Plane-wave PAW DFT in our DFT code. rev-vdW-DF2 made the structures and vibrations, from starts that learned potentials proposed, and r²SCAN+rVV10, optB88-vdW and RPBE are single points on those structures. optB88-vdW is close kin to rev-vdW-DF2, so their agreement shows little, and RPBE has no dispersion, so it binds large fragments too weakly. A star marks what is adsorbed. Each fragment is alone in its cell on a clean face, where a film that grows is crowded and rough. Energies are electronic, with no zero-point energy unless they say so. The slab is Ni40Si40, with its lowest 32 atoms held, in a cell of 1.16 nm² by 25 Å, with a dipole correction. Its k-mesh is 2×2 shifted for structures and 3×3 shifted for energies, which are extrapolated from a Gaussian smearing of 0.2 eV. Each energy had a search for lower electronic states. rev-vdW-DF2's also tested for a magnet, and the other methods have spin only where it found one. Wavenumbers are with the slab held still, so by the reduced mass the stretch of a bond to one of its atoms is too low, by up to about half where that atom is much the lighter. Reactants and products are each at their lowest found, and apart, from runs that aren't among those timed here. Atoms count as bonded within 1.22 times the sum of their covalent radii plus 0.1 Å, and hollows of different stacking aren't told apart.", "search": "The learned potential PET-MAD began 32 scans, and refined the lowest, which it also tried at 24 other places. Another learned potential climbed from 32 copies of the lowest tops. A second search began from a low pose of Ni(CH3N(CH3)CH2CHN(CH3)CH3)* that DFT had relaxed. DFT tried 4 of the lowest paths, and a lower one may exist. Moves between sites and conformers are taken to be faster than the step. One calculator jumped between all these structures, which is the likely cause of any warning on its trajectory's energy.", "known_errors": ["Against 15 barriers of small molecules on Ru, Rh, Ir and NiAl, derived from measurements (three are those of functionals that match molecular beams, one of them RPBE), the mean absolute error was 0.41 eV (46% of the mean size) in rev-vdW-DF2, 0.50 (55%) in r²SCAN+rVV10, 0.35 (39%) in optB88-vdW and 0.16 (18%) in RPBE. On average rev-vdW-DF2 put the 7 from the gas 0.56 eV (77%) too low, the 5 splittings on the surface 0.29 eV (31%) too low and the 3 recombinations 0.28 eV (22%) too high. In rev-vdW-DF2, 29 differences between them of over 0.2 eV (0.87 on average) were 58% off, and 86% had the right sign. So rev-vdW-DF2 missed our pass mark (0.2 eV and 25%, with differences under 50% off and 85% right in sign). RPBE met it. Trends between faces are barely tested. No measured case had a halogen, a precursor or a large ligand, or was on Mo or a silicide.", "In all 26 whole reactions that were checked against tabulated enthalpies (of metal halides, carbonyls and RuO₄), all four methods put the way from the gaseous precursor to the film too far uphill, by a mean 1.6 to 1.9 eV a molecule (47% to 57% of the mean size). Their spread doesn't show this error, and how it's shared among the steps is unknown.", "A random 162 steps were searched again on PET-MAD alone, about three times as hard and from another seed. In rev-vdW-DF2 its top was over 0.1 eV lower (about 14% of a typical barrier) in 24, and that much higher in 11. Only 10 of the lower ones were converged saddles that lead to the products, and those were at most 0.5 eV lower.", "As a test of the program alone, VASP made r²SCAN+rVV10 single points on the same structures for 1099 steps of smaller fragments without spin. Its barriers differed from our DFT code's by a mean 0.004 eV (0.6% of their mean size), and by at most 0.03."], "outcome": "The top is a saddle that was converged on DFT's forces, with a negative curvature along its mode. DFT relaxations from its two sides gave the structures before and after it. Those could stop at 0.05 eV/Å, so either may be a shelf and no true minimum.", "top_above_the_reactants_eV": {"rev-vdW-DF2": 0.9, "r²SCAN+rVV10": 1.01, "optB88-vdW": 0.85, "RPBE": 0.59, "range": "0.42 eV, 50% of their mean size (0.16 eV without RPBE)"}, "reaction_energy_eV": {"rev-vdW-DF2": 0.02, "r²SCAN+rVV10": -0.04, "optB88-vdW": 0.06, "RPBE": 0.18, "range": "0.22 eV, of values near zero (0.10 eV without RPBE)", "signs": "differ"}, "rates": {"about": "By transition-state theory, at kT/h over the highest in free energy of the top and the two sides, with no tunnelling, diffusion or count of equivalent paths. Where two fragments meet, a constant is per site, and is to be multiplied by both coverages. The adsorbate's atoms vibrate harmonically on a rigid slab, with imaginary modes and those under 50 cm⁻¹ raised to that, which understates the entropy of what is loosely bound.", "°C": [200, 300, 400], "forward": {"rev-vdW-DF2_zero_point_change_to_the_top_eV": -0.08, "rev-vdW-DF2_prefactor_over_the_top_at_300_°C_per_s": "1.1e+14", "log10_rate_constant_per_s": {"rev-vdW-DF2": [5.2, 6.9, 8.0], "r²SCAN+rVV10": [4.1, 5.9, 7.2], "optB88-vdW": [5.7, 7.3, 8.3], "RPBE": [8.5, 9.6, 10.3], "range": [4.4, 3.7, 3.1], "range_without_RPBE": [1.6, 1.4, 1.1]}}, "backward": {"rev-vdW-DF2_zero_point_change_to_the_top_eV": -0.07, "rev-vdW-DF2_prefactor_over_the_top_at_300_°C_per_s": "2.8e+14", "log10_rate_constant_per_s": {"rev-vdW-DF2": [5.8, 7.4, 8.5], "r²SCAN+rVV10": [4.0, 5.9, 7.2], "optB88-vdW": [6.7, 8.1, 9.1], "RPBE": [10.7, 11.5, 12.0], "range": [6.7, 5.6, 4.8], "range_without_RPBE": [2.7, 2.2, 1.9]}}}, "in_rev-vdW-DF2": {"apart": {"Ni(CH3N(CH3)CH2CHN(CH3)CH3)*": "Ni to 4 Ni and 3 Si; N to 1 Si; C to 1 Si", "Ni*": "Ni to 4 Ni and 3 Si", "CH3N(CH3)CH2CHN(CH3)CH3*": "N to 1 Si (×2); C to 1 Si"}, "along_the_path": {"before": {"eV_against_the_top_on_the_structures_mesh": -0.86, "parting_Ni1–N16_Å": 2.13, "bonded": "Ni to 4 Ni and 4 Si; N to 1 Si; C to 1 Si"}, "top": {"eV_against_the_top_on_the_structures_mesh": 0.0, "parting_Ni1–N16_Å": 3.4, "bonded": "Ni to 4 Ni and 4 Si; N to 1 Si; C to 1 Si"}, "after": {"eV_against_the_top_on_the_structures_mesh": -0.16, "parting_Ni1–N16_Å": 3.64, "bonded": "Ni to 4 Ni and 4 Si; N to 1 Si; C to 1 Si"}}, "at_the_top": {"bonds_to_the_slab_Å": {"Ni1–Si(s)": [2.19, 2.25, 2.36, 2.5], "Ni1–Ni(s)": [2.38, 2.55, 2.61, 2.62], "N6–Si(s)": [2.04], "C11–Si(s)": [1.98]}, "own_bonds_Å": {"C2–N6": 1.5, "N6–C7": 1.49, "N6–C11": 1.53, "C11–C13": 1.55, "C13–N16": 1.43, "N16–C17": 1.44, "N16–C21": 1.44}, "bader_charge_e": -1.03, "bader_charges_e": {"Ni1": -0.35, "C2": 0.26, "N6": -1.11, "C7": 0.27, "C11": -0.34, "C13": 0.41, "N16": -1.06, "C17": 0.37, "C21": 0.37}, "work_function_eV": {"clean": 5.01, "with_it": 3.77}, "d_band_centre_of_the_bonded_atoms_when_clean_eV": -2.02, "largest_move_of_a_slab_atom_Å": 0.68, "wavenumbers_cm-1": "253i 38 74 95 101 103 124 135 159 164 199 213 236 250 262 283 289 313 343 414 438 466 548 587 758 823 884 936 971 981 1056 1060 1065 1077 1084 1107 1120 1167 1191 1219 1291 1304 1343 1354 1372 1394 1398 1401 1406 1411 1416 1425 1432 1440 1444 1448 1471 2775 2797 2812 2871 2887 2903 2916 2932 2962 2970 2982 3013 3014 3016 3017", "structure_Å": "Ni1 0.00 0.00 0.33; C2 -2.70 4.48 2.77; H3 -3.01 5.53 2.71; H4 -3.51 3.85 2.40; H5 -2.46 4.23 3.81; N6 -1.49 4.29 1.90; C7 -0.41 5.17 2.40; H8 -0.72 6.22 2.30; H9 -0.19 4.96 3.46; H10 0.50 5.01 1.80; C11 -1.06 2.82 1.89; H12 -2.01 2.26 1.79; C13 -0.39 2.39 3.23; H14 -0.82 3.00 4.05; H15 0.69 2.64 3.20; N16 -0.52 1.00 3.54; C17 -1.84 0.46 3.77; H18 -2.30 0.00 2.87; H19 -2.52 1.26 4.11; H20 -1.80 -0.31 4.55; C21 0.59 0.09 3.55; H22 0.61 -0.49 4.49; H23 1.53 0.65 3.46; H24 0.57 -0.64 2.71; Si(s) 1.00 0.31 -1.66; Ni(s) -0.70 -1.24 -1.79; Ni(s) -1.26 1.30 -1.55; Si(s) -0.02 2.36 0.27; Si(s) 0.23 -2.47 0.01; Si(s) -2.14 -0.30 -0.01; Ni(s) 2.11 -1.09 0.15; Ni(s) 2.16 1.41 -0.08; Si(s) -2.08 4.82 0.03"}}, "run_times": ["a search for a fragment's poses with the learned potential PET-MAD (104 atoms): 1,442 s on 16 vCPUs (AMD EPYC).", "a search for a step's saddles with the learned potential PET-MAD, 2 runs (104 atoms): 1,266 to 1,746 s each on 16 vCPUs (AMD EPYC, Intel Xeon).", "rev-vdW-DF2 search for a saddle and its ends in our DFT code, with the learned potential PET-MAD choosing the steps, 2 runs (104 atoms): 938 to 1,230 s each on 16 vCPUs (AMD EPYC, Intel Xeon).", "rev-vdW-DF2 relaxation of a slab in our DFT code (80 atoms): 40 s on 16 vCPUs (Intel Xeon).", "rev-vdW-DF2 single point on a slab in our DFT code, with a search for lower electronic states, 3 runs (80 to 104 atoms): 38 to 545 s each on 16 vCPUs (AMD EPYC, Intel Xeon).", "r²SCAN+rVV10 single point on a slab in our DFT code, with a search for lower electronic states, 2 runs (80 to 104 atoms): 233 to 477 s each on 16 vCPUs (Intel Xeon).", "optB88-vdW single point on a slab in our DFT code, with a search for lower electronic states, 2 runs (80 to 104 atoms): 35 to 61 s each on 16 vCPUs (AMD EPYC).", "RPBE single point on a slab in our DFT code, with a search for lower electronic states, 2 runs (80 to 104 atoms): 28 to 168 s each on 16 vCPUs (AMD EPYC, Intel Xeon).", "searches for saddles and their ends with a learned potential, and not DFT (104 atoms): 42 s on one shared H100.", "rev-vdW-DF2 force constants of an adsorbate by finite differences in our DFT code, 4 runs (104 atoms): 522 to 2,085 s each on 16 vCPUs (AMD EPYC, Intel Xeon)."]}